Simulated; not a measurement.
{"formula": "AgCoO2", "space_group": "P6_3/mmc", "property": "surface energy and band edges", "of": {"face": "(1 1 -2 0)", "termination": "AgCoO2, with AgCoO2 at 1.43 Å beneath it as cut"}, "method": {"name": "r²SCAN+U (U = 2.3 eV on Co) on a slab, with HSE06 for the band edges that are marked so", "program": "dft", "known_error": "In our tests on ten faces, ionisation energies were on average 0.4 eV off in HSE06 and 0.8 in r²SCAN, and up to 1.1 and 1.7 too low (MgO), and seven faces' affinities 0.3 and 0.4 eV off on average, and up to 0.9 and 1.2; the surface energy is untested. No slab in those tests had a U."}, "notes": ["The slab has no spin, so any moment that Co would take up at the face is left out.", "The band edges are the crystal's own, and leave out the face's states in the gap.", "The cut breaks 13.1 Co–O (1.91 Å) bonds per nm², besides 13.1 Ag–Ag (2.87 Å) contacts, for the two new faces together.", "With a U, the d or f electrons at a face may have several states, and no other was sought.", "The slab is bare and stoichiometric. A learned potential (PET-OMat) chose its cut and starting positions, from which r²SCAN+U relaxed it, with its middle held. A reconstruction may have been missed.", "The remaining notes are on the crystal's structure and ground state.", "r²SCAN+U puts Cu's and Ag's filled d levels too high, so such a compound's gap is typically 0.8 to 1.5 eV too narrow, and can close."], "caution": "Some of these results are doubtful; see the notes after them.", "structure": {"cell": {"a": 2.867, "c": 12.254}, "sites": [["Ag", "2c", "1/3", "2/3", 0.25], ["Co", "2a", 0, 0, 0], ["O", "4f", "1/3", "2/3", 0.0784]], "relaxed_in": "r²SCAN+U (U = 2.3 eV on Co)", "starting_structure": "a calculated one from the Materials Project", "slab": {"atoms": 96, "thickness_A": 17.2, "surface_cell": {"a": 4.97, "b": 12.25, "gamma": 90.0}}}, "values": {"surface_energy_J_per_m2": 1.72, "ionisation_energy_eV": 5.52, "electron_affinity_eV": 3.78, "ionisation_energy_hse06_eV": 6.06, "electron_affinity_hse06_eV": 3.31, "gap_at_face_eV": 1.2, "filled_surface_states_above_valence_top_eV": 0.22, "empty_surface_states_below_conduction_bottom_eV": 0.33, "tensile_surface_stress_averaged_over_directions_N_per_m": 0.6, "outer_atoms_move_out_from_slab_middle_A": {"Ag": 0.01, "O": -0.04, "Co": -0.17}}, "ground_state": {"method": "r²SCAN+U", "program": "dft", "energy_above_hull_meV_per_atom": 0, "magnetic_order": "none"}, "notes_on_the_results": {"notes": ["The band edges in HSE06 rest on its gap for the crystal, of 2.75 eV. If this gap lies between the filled and the empty d levels of Co, HSE06 may overstate it, since in pyrite it sets such levels over 1 eV farther apart than GW does (Zhang and Jiang, 2021, Front. Chem. 9, 747972)."]}, "run_times": {"this_property": ["The learned potential PET-OMat, first guess at the structure, which DFT may not use (8 atoms): 12 s on 4 vCPUs (Intel Xeon).", "The learned potential PET-OMat, screening and relaxations of candidate slabs, 4 runs (at most 128 atoms): from 36 s (1 face) to 6.5 min (13 faces) on 16 vCPUs, summing to 9.8 min.", "r²SCAN+U relaxation in a fixed cell, 6 runs (cell with vacuum): from 31 s (40 atoms, 12 k-points, 6 steps) to 1.7 min (128 atoms, 6 k-points, 4 steps) on 16 vCPUs (AMD EPYC), summing to 7.0 min.", "r²SCAN+U single point, 11 runs: from 6 s (8 atoms, 98 k-points) to 1.9 min (8 atoms, 2,565 k-points) on 4 vCPUs (AMD EPYC), summing to 5.3 min.", "r²SCAN+U single point, 9 runs (cell with vacuum): from 18 s (16 atoms, 361 k-points) to 5.2 min (64 atoms, 95 k-points) on 16 vCPUs (AMD EPYC), summing to 12 min.", "r²SCAN+U single point with band energies, 3 runs (cell with vacuum): from 78 s (64 atoms, 14 k-points, bands at 27 k-points) to 3.5 min (128 atoms, 8 k-points, bands at 22 k-points) on 16 vCPUs (AMD EPYC), summing to 6.8 min.", "r²SCAN+U single point with band energies, 2 runs (8 atoms, bands at 1 k-point): 6 s (128 k-points) and 6 s (98 k-points) on 4 vCPUs (AMD EPYC).", "HSE06 single point with band energies (8 atoms, 128 k-points, bands at 4 k-points): 11 s on 16 vCPUs (AMD EPYC).", "HSE06 single point, 2 runs (cell with vacuum): 5.0 min (40 atoms, 5 k-points) and 8.2 min (64 atoms, 3 k-points) on 16 vCPUs (AMD EPYC).", "HSE06 single point (80 atoms, 3 k-points, cell with vacuum): 16 min on 32 vCPUs (AMD EPYC).", "Together these used 22 vCPU-hours.", "These runs were for 5 cuts of its faces together."]}}